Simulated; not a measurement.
{"formula": "TiNb3O6", "space_group": "R-3", "property": "self-trapping of a carrier as a small polaron", "of": {"carrier": "electron"}, "method": {"name": "r²SCAN supercell at one k-point, searched from several distortions in PBEsol, with the carrier's self-interaction avoided by taking its energy from an orbital of the distorted, neutral cell and its forces from a run with a twentieth of it", "program": "VASP 6.6.1, with our DFT code for the permittivities", "known_error": "In 34 cases in oxides and halides, of which only three were free holes, it agreed with measurement on whether a carrier traps itself."}, "notes": ["A starting distortion around a single atom was calculated for Ti and Nb, and for no other element."], "values": {"trapping_energy_eV": 0.0}, "structure": {"cell": {"a": 7.924, "c": 14.418}, "sites": [["Ti", "6c", 0, 0, 0.2264], ["Nb", "18f", 0.0215, 0.2172, 0.4222], ["O", "18f", 0.0273, 0.2068, 0.6731], ["O", "18f", 0.0759, 0.237, 0.1664]], "relaxed_in": "r²SCAN", "starting_structure": "a calculated one from the Materials Project"}, "ground_state": {"method": "r²SCAN", "program": "our DFT code", "energy_above_hull_meV_per_atom": 0, "magnetic_order": "none"}, "notes_on_the_results": {"notes": ["The supercell has 80 atoms, and its images lie 10.3 Å apart. In that cell, at one mean-value k-point, away from Γ, VASP relaxed four starting distortions with PBEsol, in which none bound the electron, and then the likeliest of them with r²SCAN. In r²SCAN, at that k-point, the undistorted cell's lowest empty orbital is 46% on Nb, 45% on Ti and 9% on O, counting only what lies within spheres about the atoms, which would miss much of it if it is s-like.", "No self-trapped electron was found. From the likeliest starting structure it spread too far to count as localised in both functionals, even when the forces that it exerts on the atoms were artificially increased. So the trapping energy is given as 0. A large polaron, wider than the cell, isn't ruled out.", "The remaining notes are on the crystal's structure and ground state.", "At its size, the gap in r²SCAN is typically 20 to 40% too narrow, by our tests, and can be under half the real one."]}, "run_times": {"this_property": ["Our DFT code, r²SCAN single point (20 atoms, 50 k-points): 8 s on 4 vCPUs (AMD EPYC).", "Our DFT code, r²SCAN DFPT Γ-point phonons, permittivity and Born charges with their ground state (20 atoms, 80 k-points, 80-point k-mesh for the density and further k-points of its own for the field's response): 44 s on 16 vCPUs (AMD EPYC).", "pydefect, finite-size charge corrections: 3 s on 4 vCPUs (Intel Xeon)."]}}